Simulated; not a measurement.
{"formula": "Ag4B9Se9", "space_group": "P-1", "property": "relaxed structure and formation energy", "method": {"name": "r²SCAN", "program": "dft", "known_error": "On compounds other than oxides and halides in our tests, it missed measured formation enthalpies by 0.06 eV per atom and volumes by 1.6% on average. Its competing phases and elements may have used any of our builds. Put on one zero, their energies agreed within 0.13 meV per atom in nine of ten, but about one magnetic run in fifty ended in another state."}, "notes": ["The hull is built from a list of measured and predicted phases of these elements, in the same method. Most of those were relaxed by a learned potential and then loosely by DFT, which in a few left the potential's cell as it was.", "In our tests the cohesive energies of 22 transition metals missed by 0.4 eV per atom on average, and a compound carries its elements' errors in proportion.", "A label such as Ag1 counts that element's sites, in the structure's order.", "The formation energy is relative to fcc Ag, α-rhombohedral B and trigonal Se.", "r²SCAN puts Cu's and Ag's filled d levels too high, so such a compound's gap is typically 0.6 to 1.1 eV too narrow, and can close."], "structure": {"cell": {"a": 9.585, "b": 9.682, "c": 9.979, "alpha": 80.87, "beta": 84.36, "gamma": 86.18}, "sites": [["Ag", "2i", 0.0521, 0.4051, 0.1024], ["Ag", "2i", 0.391, 0.6179, 0.4934], ["Ag", "2i", 0.3922, 0.6076, 0.0501], ["Ag", "2i", 0.4001, 0.9117, 0.9065], ["B", "2i", 0.0491, 0.829, 0.5349], ["B", "2i", 0.0572, 0.9171, 0.3646], ["B", "2i", 0.0816, 0.9496, 0.644], ["B", "2i", 0.0927, 0.0939, 0.3715], ["B", "2i", 0.1092, 0.1153, 0.5423], ["B", "2i", 0.1666, 0.6631, 0.7748], ["B", "2i", 0.1728, 0.9569, 0.4806], ["B", "2i", 0.2959, 0.3107, 0.3684], ["B", "2i", 0.3442, 0.8483, 0.2568], ["Se", "2i", 0.1126, 0.6291, 0.5967], ["Se", "2i", 0.1545, 0.8314, 0.2079], ["Se", "2i", 0.1661, 0.8578, 0.8145], ["Se", "2i", 0.2198, 0.2117, 0.2332], ["Se", "2i", 0.2367, 0.5022, 0.8992], ["Se", "2i", 0.2444, 0.258, 0.5617], ["Se", "2i", 0.3756, 0.904, 0.4325], ["Se", "2i", 0.4313, 0.4502, 0.3031], ["Se", "2i", 0.488, 0.1845, 0.8655]], "relaxed_in": "r²SCAN", "before_relaxation": {"source": "a guess, made by putting other elements into another crystal's structure, and relaxing or resizing it with learned potentials", "space_group": "P1", "cell": {"a": 9.258, "b": 9.779, "c": 10.498, "alpha": 95.25, "beta": 99.35, "gamma": 100.67}, "sites": [["Ag", "1a", 0, 0, 0], ["Ag", "1a", 0.0458, 0.6024, 0.0736], ["Ag", "1a", 0.1201, 0.1882, 0.2515], ["Ag", "1a", 0.1975, 0.8684, 0.5043], ["Ag", "1a", 0.2559, 0.4546, 0.681], ["Ag", "1a", 0.3145, 0.0567, 0.7553], ["Ag", "1a", 0.5759, 0.1297, 0.9717], ["Ag", "1a", 0.7406, 0.9272, 0.7841], ["B", "1a", 0.3163, 0.2358, 0.496], ["B", "1a", 0.3483, 0.3719, 0.0264], ["B", "1a", 0.4769, 0.4793, 0.3893], ["B", "1a", 0.5091, 0.7662, 0.6728], ["B", "1a", 0.5274, 0.5628, 0.2547], ["B", "1a", 0.5574, 0.3899, 0.2759], ["B", "1a", 0.5653, 0.6588, 0.4142], ["B", "1a", 0.6083, 0.3748, 0.4442], ["B", "1a", 0.615, 0.5426, 0.5283], ["B", "1a", 0.6977, 0.5113, 0.2292], ["B", "1a", 0.7041, 0.679, 0.313], ["B", "1a", 0.7478, 0.3949, 0.3431], ["B", "1a", 0.7556, 0.6637, 0.4813], ["B", "1a", 0.7856, 0.4912, 0.5024], ["B", "1a", 0.8054, 0.2898, 0.0845], ["B", "1a", 0.836, 0.5746, 0.3676], ["B", "1a", 0.9653, 0.6836, 0.731], ["B", "1a", 0.995, 0.8189, 0.2607], ["Se", "1a", 0.0423, 0.6482, 0.3373], ["Se", "1a", 0.0796, 0.7677, 0.8961], ["Se", "1a", 0.1477, 0.1174, 0.5443], ["Se", "1a", 0.1633, 0.9356, 0.2103], ["Se", "1a", 0.235, 0.2876, 0.8609], ["Se", "1a", 0.27, 0.4064, 0.4187], ["Se", "1a", 0.3774, 0.5702, 0.0937], ["Se", "1a", 0.4253, 0.2401, 0.1417], ["Se", "1a", 0.4541, 0.8656, 0.8231], ["Se", "1a", 0.4806, 0.816, 0.4942], ["Se", "1a", 0.5178, 0.201, 0.5135], ["Se", "1a", 0.5603, 0.5829, 0.704], ["Se", "1a", 0.75, 0.4714, 0.0525], ["Se", "1a", 0.7936, 0.8533, 0.2445], ["Se", "1a", 0.8343, 0.2394, 0.2628], ["Se", "1a", 0.8612, 0.1915, 0.934], ["Se", "1a", 0.888, 0.8139, 0.615], ["Se", "1a", 0.9374, 0.4851, 0.6634]]}}, "values": {"formation_energy_eV_per_atom": -0.222, "energy_above_hull_meV_per_atom": 0, "cohesive_energy_eV_per_atom": 4.31, "band_gap_eV": 1.21, "gap_is_direct": false, "least_direct_gap_eV": 1.49, "density_g_per_cm3": 4.53, "volume_Å3_per_atom": 20.65, "magnetic_order": "none", "dimensions_of_bonding": 3, "is_polar": false, "nearest_neighbours_Å": {"B–B": 1.76, "B–Se": 1.93, "Ag–B": 2.4, "Ag–Se": 2.58}, "neighbours": {"Ag1": "1 B at 2.40 Å, 4 Se (2 at 2.65, 1 at 2.85 and 1 at 3.23 Å) and 1 Ag at 2.74 Å [1 more Se at 3.35 Å]", "Ag2": "4 Se at 2.67 to 2.77 Å, 1 Ag at 2.99 Å and 1 B at 3.03 Å [1 more B at 3.43 Å]", "Ag3": "4 Se (3 at 2.58 to 2.78 and 1 at 3.48 Å), 2 Ag at 3.05 and 3.06 Å and 1 B at 3.33 Å [1 more B at 3.61 Å]", "Ag4": "3 Se (2 at 2.62 and 1 at 2.78 Å) and 1 Ag at 3.06 Å [AgSe₃, with angles of 99, 120 and 132°]", "B1, B2, B3, B4, B5 and B7": "5 B at 1.76 to 1.79 Å and 1 Se at 2.00 to 2.01 Å", "B6": "3 Se (1 at 1.96, 1 at 1.98 and 1 at 1.99 Å) and 1 Ag at 2.40 Å", "B8": "3 Se (1 at 1.93, 1 at 1.94 and 1 at 1.99 Å)", "B9": "3 Se (1 at 1.95, 1 at 1.96 and 1 at 1.97 Å) and 1 Ag at 3.03 Å", "Se1": "2 B at 1.98 and 2.01 Å (95° apart) and 2 Ag at 2.77 and 3.23 Å", "Se2": "2 B at 1.95 and 2.01 Å (95° apart) and 1 Ag at 3.48 Å", "Se3, Se4 and Se7": "2 B at 1.97 to 2.01 Å (95 to 96° apart) and 1 Ag at 2.62 to 2.74 Å", "Se5, Se8 and Se9": "1 B at 1.93 to 1.96 Å and 3 Ag at 2.58 to 2.85 Å", "Se6": "2 B at 1.94 and 2.00 Å (96° apart)"}, "lowest_mixture_of_other_formulas": [{"formula": "BSe", "space_group": "C2/m", "share_of_atoms": 0.5, "formation_energy_eV_per_atom": -0.238, "structure_is_from": "our own calculations"}, {"formula": "Ag2Se", "space_group": "P2_12_12_1", "share_of_atoms": 0.273, "formation_energy_eV_per_atom": -0.132, "structure_is_from": "the Materials Project"}, {"formula": "B7Se3", "space_group": "C2/m", "share_of_atoms": 0.227, "formation_energy_eV_per_atom": -0.208, "structure_is_from": "our own calculations"}], "energy_above_that_mixture_meV_per_atom": -20}, "notes_on_the_results": {"notes": ["DFT reaches this structure both by itself and after a learned potential has taken the relaxation's first steps. No distortion of lower symmetry was looked for, except any that an order of spins or orbitals brings, so the crystal may be unstable against one.", "Its formula gives only the ratio of its atoms. Judged by their distances, some form B18Se18 groups.", "The crystal's relaxation began in space group P1 with 44 atoms in the primitive cell, and ended within 0.03 Å of the higher symmetry of space group P-1.", "Through its 3 to 4 Se, each Ag shares edges with 0 to 1 Ag and 0 to 1 B, and corners with 2 to 6 Ag (Ag–Se–Ag 71 to 151°) and 3 to 6 B. Through its 1 to 3 Se, each B shares an edge with 0 to 1 Ag, and corners with 0 to 4 Ag and 1 to 2 B (B–Se–B 95 to 96°).", "No other structure of this formula was found to lie lower.", "No moments survive from a start with parallel spins.", "The band gap is indirect, from the zone-boundary point k = (0, 0, 0.5) to Γ. The least direct gap lies at Γ. Here k is in the reciprocal axes of the conventional cell."]}, "run_times": {"relaxation_and_ground_state": ["The learned potential PET-MAD, first guess at the structure, which DFT may not use (44 atoms): 38 s on 4 vCPUs (AMD EPYC).", "r²SCAN single point, 2 runs (44 atoms, 12 k-points, spin-polarised): 27 to 30 s each on 16 vCPUs (AMD EPYC).", "r²SCAN relaxation, 4 runs (44 atoms): from 23 s (8 k-points, 2 steps) to 66 s (48 k-points, 2 steps) on 16 vCPUs, summing to 3.0 min.", "r²SCAN single point with band energies, 2 runs (44 atoms, 12 k-points): 30 s (bands at 14 k-points) and 78 s (bands at 69 k-points) on 16 vCPUs.", "Together these used 95 vCPU-minutes."]}}